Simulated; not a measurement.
{"formula": "TiNbSe4", "space_group": "C2/m", "property": "relaxed structure and formation energy", "method": {"name": "r²SCAN+rVV10", "program": "dft", "known_error": "On layered crystals in our tests, it missed measured formation enthalpies by 0.08 eV per atom and volumes by 1.9% on average. Its competing phases and elements may have used one too. Put on one zero, their energies agreed within 0.13 meV per atom in nine of ten, but about one magnetic run in fifty ended in another state."}, "notes": ["A learned potential took the relaxation's first steps, and DFT finished it. No distortion of lower symmetry was looked for, except any that an order of spins or orbitals brings, so the crystal may be unstable against one.", "The hull is built from a list of measured and predicted phases of these elements, in the same method. Most of those were relaxed by a learned potential and then loosely by DFT, which in a few left the potential's cell as it was.", "In our tests the cohesive energies of 22 transition metals missed by 0.4 eV per atom on average, and a compound carries its elements' errors in proportion.", "The states at the Fermi level are averaged over about 0.1 eV.", "A label such as Se1 counts that element's sites, in the structure's order.", "The formation energy is relative to ω-Ti (lower in r²SCAN+rVV10 than its usual form), bcc Nb and trigonal Se.", "Our list of phases has no other structure of this formula, so none was compared."], "structure": {"cell": {"a": 13.8, "b": 3.51, "c": 6.097, "beta": 116.4}, "sites": [["Ti", "2a", 0, 0, 0], ["Nb", "2d", 0, 0.5, 0.5], ["Se", "4i", 0.1296, 0, 0.4584], ["Se", "4i", 0.3729, 0, 0.0352]], "relaxed_in": "r²SCAN+rVV10", "before_relaxation": {"source": "a calculated one from the Alexandria database", "space_group": "C2/m", "cell": {"a": 14.445, "b": 3.506, "c": 6.074, "beta": 114.62}, "sites": [["Ti", "2a", 0, 0, 0], ["Nb", "2d", 0, 0.5, 0.5], ["Se", "4i", 0.1248, 0, 0.4519], ["Se", "4i", 0.378, 0, 0.0404]]}}, "values": {"formation_energy_eV_per_atom": -1.128, "energy_above_hull_meV_per_atom": 28, "cohesive_energy_eV_per_atom": 4.88, "band_gap_eV": 0.0, "states_at_fermi_level_per_eV_per_atom": 0.42, "unenhanced_sommerfeld_coefficient_mJ_per_K2_per_mol_of_atoms": 1.0, "density_g_per_cm3": 5.73, "volume_Å3_per_atom": 22.04, "magnetic_order": "none", "dimensions_of_bonding": 2, "is_polar": false, "nearest_neighbours_Å": {"Ti–Se": 2.56, "Nb–Se": 2.59}, "neighbours": {"Ti": "6 Se at 2.56 Å [TiSe₆ octahedron, angles 85 to 95°]", "Nb": "6 Se (2 at 2.59 and 4 at 2.60 Å), 2 Nb at 3.51 Å and 4 Ti at 3.52 Å [NbSe₆ octahedron, angles 85 to 95°]", "Se1": "1 Ti at 2.56 Å and 2 Nb at 2.60 Å", "Se2": "2 Ti at 2.56 Å and 1 Nb at 2.59 Å"}, "shortest_distances_of_other_pairs_Å": {"Ti–Ti": 3.51}, "lowest_mixture_of_other_formulas": [{"formula": "NbSe2", "space_group": "P6_3/mmc", "share_of_atoms": 0.5, "formation_energy_eV_per_atom": -1.009, "structure_is_from": "the Materials Project"}, {"formula": "TiSe2", "space_group": "P-3m1", "share_of_atoms": 0.5, "formation_energy_eV_per_atom": -1.304, "structure_is_from": "the Materials Project"}], "energy_above_that_mixture_meV_per_atom": 28}, "notes_on_the_results": {"notes": ["Through its 6 Se, Ti shares edges with 2 Ti and 4 Nb. Through its 6 Se, Nb shares edges with 4 Ti and 2 Nb.", "The strongest bonds, judged by their lengths, form layers, and the shortest contact between those is Se–Se at 3.59 Å.", "The relaxed crystal is itself among the listed phases, one built by analogy.", "No lower state came from starting with parallel or opposed spins."]}, "run_times": {"relaxation_and_ground_state": ["The learned potential PET-MAD, first guess at the structure, which DFT may not use (6 atoms): 15 s on 4 vCPUs (AMD EPYC).", "r²SCAN+rVV10 single point, 6 runs (6 atoms): from 11 s (288 k-points, light settings) to 22 s (240 k-points, spin-polarised, light settings) on 4 vCPUs, summing to 1.7 min.", "r²SCAN+rVV10 single point, 4 runs (12 atoms, spin-polarised, light settings): from 10 s to 17 s (both of those: 120 k-points) on 16 vCPUs (AMD EPYC), summing to 54 s.", "r²SCAN+rVV10 relaxation, 2 runs (6 atoms): 15 s (648 k-points, 5 steps) and 19 s (288 k-points, 8 steps) on 16 vCPUs (AMD EPYC).", "r²SCAN+rVV10 single point with band energies (6 atoms, 384 k-points, bands at 414 k-points): 13 s on 16 vCPUs (AMD EPYC).", "Together these used 35 vCPU-minutes."]}}